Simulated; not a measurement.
{"material": "A free film of polar orthorhombic (Pca2₁) ZrO2 with (111) faces, 5 layers of cations thick, with its lattice free, with 1 × (OH⁻ added on the polarisation's positive face and H⁺ added on its negative one) in the cell", "series": ["A free film of polar orthorhombic (Pca2₁) ZrO2 with (111) faces, 5 layers of cations thick, with 1 × (OH⁻ added on the polarisation's positive face and H⁺ added on its negative one) in the cell. What changes is the strain.", "A free film of polar orthorhombic (Pca2₁) ZrO2 with (111) faces, 5 layers of cations thick, with its lattice free. What changes is what cancels the polarisation's bound charge.", "A free film of a compound in the phase polar orthorhombic (Pca2₁) with (111) faces, 5 layers of cations thick, with its lattice free, with 1 × (OH⁻ added on the polarisation's positive face and H⁺ added on its negative one) in the cell. What changes is the compound."], "method": "Plane-wave PAW DFT in VASP 6.6.1, with static nuclei and a 600 eV cutoff, on a neutral periodic film of Zr20O41H2 with 14 Å of vacuum and a dipole correction. It was cut from the crystal's r²SCAN+rVV10 structure (indexed on a cell of 5.273, 5.062 and 5.085 Å at 90.0°, 90.0° and 90.0°), with a face of 7.175 × 7.310 Å at 60.8°. Energies are on a 1×2 k-mesh that is shifted off Γ. Levels are on a 2×2 one with Γ, which can miss a band's edge, and so are HSE06's energies, as differences from r²SCAN+rVV10's. One-shot HSE06 is HSE06's energy and levels on r²SCAN+rVV10's orbitals, without self-consistency. There is no vibrational energy, substrate or electrode. It began as the film that was found at that lattice with the help of the learned potential PET-MAD, whose search is in its own record, and r²SCAN+rVV10 then relaxed its atoms and its face's cell, with steps from PET-MAD. Areas are those before that, and its bonds are compared with the crystal's with that strain undone. Every atom was free, with no symmetry. The other functionals' values are single points on that structure and on its crystal's. By our own marks, a film keeps its phase if at most a twentieth of its middle layers' bonds break, as few are new, and as vectors they lie within 0.35 Å of the crystal's on average. A bond that moves by over 1.2 Å counts as broken.", "known_errors": ["We have no measured energy for this sort of ending.", "The crystals' ionisation energies in HSE06, one-shot or self-consistent, against 9 from photoemission on oxides and GaN: 7% off on average (our mark is 10%), and 3 are too large in size; the changes between them are 71% off (mark 50%), and 24 of 27 go the right way. This missed our marks.", "A search with twice the effort, from another seed, found a lower form, by over 0.02 J/m², in 3 of 34 films with an ending or moved ions that keep their phase. The largest gain was 0.09 J/m², or 8% of their mean surface energy.", "The records give the forms so found, but a film with no such start may have missed as much.", "With hydrogen on the faces, the levels depend on which of several nearly tied arrangements is lowest. In 33 of our first 94 watered films with several forms, those within 0.1 eV of each other differed by over 0.5 eV in the vacuum's step, and by up to 1.9 eV, or 30% of an ionisation energy.", "In PBEsol, Quantum ESPRESSO's energies for each area differ from VASP's by 1.1% on average, in 82 of our bare films.", "On average over the 319 of our bare ZrO2 films that had both, one-shot HSE06 differs from self-consistent HSE06 by 0.2% in the energy for each area, +0.05 eV (+0.6%) in the ionisation energy and +0.12 eV (+2.4%) in the gap."], "thickness_at_the_crystal's_density_nm": 1.48, "r²SCAN+rVV10_phase": "Of the 53 bonds that its middle has as cut, it has broken 0, and it has made 0 new. As vectors they lie 0.06 Å from the crystal's. The coordination there is 6.8. So it keeps its phase.", "energies": {"about": "The film's energy over that of its crystal and the gases, for the area of its two faces, so it's their mean. The cell takes up 1 H2O, as free molecules at 0 K.", "surface_energy_J_per_m2": {"r²SCAN+rVV10": 1.097, "r²SCAN": 0.915, "PBEsol": 0.845, "LDA": 0.952, "one-shot HSE06": 0.844, "spread_as_percent_of_the_main_value": 23}, "the_compound's_usual_phase": "monoclinic (P2₁/c)", "the_film's_energy_over_that_phase's_crystal_and_the_gases_meV_per_cation": {"r²SCAN+rVV10": 348.1, "r²SCAN": 311.2, "PBEsol": 293.7, "LDA": 312.1, "one-shot HSE06": 303.3}, "its_own_crystal's_part_of_that_meV_per_cation": {"r²SCAN+rVV10": 34.8, "r²SCAN": 50.0, "PBEsol": 52.3, "LDA": 40.1, "one-shot HSE06": 62.4}, "energy_of_the_change_from_the_bare_film_eV": {"for": "each pair of charges", "r²SCAN+rVV10": -2.63, "r²SCAN": -2.367, "PBEsol": -2.301, "LDA": -2.852, "one-shot HSE06": -2.046, "methods_agree_on_the_sign": "yes"}}, "r²SCAN+rVV10_stress": {"principal_strains_percent": [-0.25, -2.64], "energy_gained_by_freeing_the_lattice_meV_per_cation": 20.0}, "r²SCAN+rVV10_polarisation": {"the_crystal's_bound_charge_by_formal_charges": "0.91 e on each face of the cell (32 μC/cm²), positive on the bottom", "opposite_charge_of_the_moved_ions_e": 1, "cations'_mean_shift_against_the_anions_along_x_y_and_the_normal_A": {"in_the_crystal": [0.205, -0.115, -0.169], "in_the_film's_middle": [0.212, -0.136, -0.194]}, "about_that_shift": "The film's is the crystal's, plus the mean change in each middle cation's offset from the centre of the 8 anions that are its nearest in the unstrained crystal. ", "that_shift_in_the_middle_along_the_crystal's_as_percent_of_it": 110}, "levels_eV": {"the_top's_vacuum_over_the_bottom's": {"r²SCAN+rVV10": 0.04, "r²SCAN": 0.04, "PBEsol": 0.02, "LDA": 0.03}, "about_the_edges": "Against the vacuum beside each face. The film's own edges are its last filled and first empty levels, wherever in the film they lie. The crystal's edges are those of the bulk, placed by the mean potential at the middle layers' cations, so they leave out surface states and confinement.", "the_film's_own_edges": {"r²SCAN+rVV10": {"top": {"ionisation_energy": 6.43, "electron_affinity": 2.19}, "bottom": {"ionisation_energy": 6.4, "electron_affinity": 2.15}, "gap": 4.25}, "one-shot HSE06": {"top": {"ionisation_energy": 7.18, "electron_affinity": 1.74}, "bottom": {"ionisation_energy": 7.15, "electron_affinity": 1.7}, "gap": 5.45}}, "the_crystal's_edges": {"r²SCAN+rVV10": {"top": {"ionisation_energy": 6.53, "electron_affinity": 2.14}, "bottom": {"ionisation_energy": 6.49, "electron_affinity": 2.11}, "gap": 4.39}, "one-shot HSE06": {"top": {"ionisation_energy": 7.27, "electron_affinity": 1.67}, "bottom": {"ionisation_energy": 7.24, "electron_affinity": 1.63}, "gap": 5.6}}, "change_in_the_crystal's_ionisation_energy_from_the_bare_film_as_the_faces'_mean": {"r²SCAN+rVV10": -0.93, "one-shot HSE06": -0.92, "methods_agree_on_the_sign": "yes"}}, "r²SCAN+rVV10_structure": {"about": "Coordinations are Hoppe's effective ones, with their weighted bond lengths. An anion's charge is Bader's, with its hydrogens'. A face's anions are those down to 1.2 Å under its outer layer of cations.", "space_group_within_0.05_A": "P1", "its_cut_leaves_two_like_faces": false, "the_crystal": {"coordination": 6.8, "bond_A": 2.148, "bader_charge_e": 2.68, "anions": ["4 O on 3 cations at 2.12 Å, -1.33 e", "4 O on 4 cations at 2.19 Å, -1.35 e"]}, "layers_of_cations_from_the_top": {"coordination": [5.9, 6.7, 6.8, 6.7, 6.1], "bond_A": [2.115, 2.138, 2.139, 2.141, 2.145], "bader_charge_e": [2.65, 2.68, 2.68, 2.68, 2.65]}, "spacings_between_them_A": [2.995, 3.008, 2.993, 3.01], "their_changes_from_the_crystal's_percent": [1.0, 1.4, 0.9, 1.5], "each_face's_anions_and_any_foreign_ones_inside": {"top": ["1 O on 2 cations at 1.99 Å, -1.27 e", "4 O on 3 cations at 2.14 Å, -1.33 e", "2 O on 4 cations at 2.18 Å, -1.34 e", "1 OH on 2 cations at 2.20 Å, -0.71 e"], "bottom": ["5 O on 3 cations at 2.18 Å, -1.32 e", "2 O on 4 cations at 2.18 Å, -1.35 e", "1 OH on 2 cations at 2.23 Å, -0.70 e"]}, "cell_A": [[6.986, 0.01, 0.0], [3.486, 6.366, 0.0], [0.0, 0.0, 30.1]], "fractional_positions": {"H": "0.2951 0.2986 0.7683; 0.3737 0.8378 0.2317", "O": "0.2462 0.2627 0.7415; 0.7308 0.9724 0.7307; 0.3062 0.8646 0.7224; 0.7860 0.3428 0.7215; 0.1356 0.6449 0.7071; 0.6670 0.6890 0.6787; 0.1267 0.1852 0.6677; 0.5048 0.2735 0.6660; 0.9278 0.9499 0.6403; 0.3913 0.6533 0.6303; 0.9873 0.5451 0.6256; 0.4693 0.9950 0.6216; 0.7972 0.3412 0.6049; 0.3288 0.3637 0.5788; 0.7912 0.8620 0.5686; 0.1709 0.9539 0.5656; 0.5819 0.6322 0.5398; 0.0456 0.3448 0.5313; 0.6505 0.2254 0.5265; 0.1311 0.6778 0.5211; 0.4570 0.0233 0.5061; 0.9913 0.0455 0.4791; 0.4520 0.5385 0.4683; 0.8217 0.6419 0.4655; 0.2398 0.3119 0.4400; 0.6996 0.0343 0.4332; 0.3177 0.9066 0.4271; 0.7924 0.3606 0.4210; 0.1137 0.7069 0.4098; 0.6521 0.7277 0.3774; 0.1093 0.2193 0.3680; 0.4761 0.3298 0.3646; 0.8657 0.9977 0.3457; 0.3310 0.7400 0.3377; 0.9865 0.5817 0.3271; 0.4451 0.0475 0.3204; 0.7550 0.4119 0.3014; 0.3143 0.3942 0.2738; 0.0412 0.0603 0.2720; 0.7803 0.8808 0.2684; 0.4231 0.7264 0.2534", "Zr": "0.9761 0.0025 0.7039; 0.9833 0.4731 0.6963; 0.4709 0.0180 0.6958; 0.4681 0.5478 0.6951; 0.6589 0.6776 0.6024; 0.6479 0.1633 0.6011; 0.1411 0.2141 0.5973; 0.1295 0.7050 0.5922; 0.3219 0.3544 0.5033; 0.3139 0.8412 0.4993; 0.8000 0.8990 0.4978; 0.7909 0.3857 0.4929; 0.9832 0.0352 0.4045; 0.9737 0.5252 0.4001; 0.4577 0.5810 0.3981; 0.4559 0.0703 0.3929; 0.6397 0.7294 0.3049; 0.1208 0.2693 0.3010; 0.6506 0.1891 0.2987; 0.1261 0.7538 0.2909"}}, "run_times": ["a crystal's r²SCAN+rVV10 relaxation in VASP, with steps from PET-MAD, 2 runs (12 atoms): 274 to 1,361 s each on 16 vCPUs (AMD EPYC).", "a search of the faces with the learned potential PET-MAD, 5 runs (60 to 63 atoms): 288 to 628 s each on 16 vCPUs (AMD EPYC, Intel Xeon).", "a film's r²SCAN+rVV10 relaxation in VASP, with steps from PET-MAD, 8 runs (60 to 63 atoms): 636 to 2,165 s each on 16 vCPUs (AMD EPYC, Intel Xeon).", "relaxations with the learned potential PET-MAD, 3 runs (60 to 63 atoms): 39 to 103 s each on 8 vCPUs (AMD EPYC, Intel Xeon).", "a film's single points in VASP, in r²SCAN+rVV10, r²SCAN, PBEsol and the LDA, with Bader's charges by critic2, 2 runs (60 to 63 atoms): 1,144 to 1,544 s each on 16 vCPUs (AMD EPYC, Intel Xeon).", "a film's one-shot HSE06 single point in VASP, after one in r²SCAN+rVV10, 2 runs (60 to 63 atoms): 1,248 to 1,319 s each on 16 vCPUs (AMD EPYC).", "a crystal's single points in VASP, in r²SCAN+rVV10, r²SCAN, PBEsol and the LDA, with Bader's charges by critic2 (12 atoms): 209 s on 8 vCPUs (Intel Xeon).", "a crystal's one-shot HSE06 single point in VASP, after one in r²SCAN+rVV10, 3 runs (12 atoms): 171 to 297 s each on 8 vCPUs (AMD EPYC).", "a crystal's single points in VASP, in r²SCAN+rVV10, r²SCAN, PBEsol and the LDA, with Bader's charges by critic2, 2 runs (12 atoms): 179 to 240 s each on 16 vCPUs (AMD EPYC).", "a molecule's r²SCAN+rVV10 relaxation in VASP, and its single points in the other functionals (3 atoms): 457 s on 16 vCPUs (AMD EPYC)."]}